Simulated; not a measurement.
{"formula": "Mn2Ni9Al", "space_group": "P4/mmm", "property": "optical response and colour of a metal", "method": {"name": "r²SCAN", "program": "dft", "known_error": "In our tests on 21 metals, its reflectance near 633 nm missed the measured one by 4 percentage points in the median, but by 19 to 28 in copper, TiN and AuAl₂, and in an earlier test by 38 in VN."}, "notes": ["The spectrum is that of independent particles, without local fields or spin–orbit coupling. The free electrons' damping isn't calculated, but taken as 0.1 eV. The transitions between bands are smeared by 0.1 eV, and their lifetimes, which would smooth peaks and dips, are left out.", "A reflectance is a flat surface's at normal incidence, and the colour is that of its mirror reflection in daylight. They and ε are means over polarisations. The film is free-standing and has that mean ε, and the sunlight is AM1.5G. The sphere is far smaller than the wavelength, and a value for a range is a mean over photon energy.", "These are the figures of the magnetic order that is given, and can change much with that order. The plasma energy and colour can be far off if the moments are false.", "The lowest plasmon is taken as the first energy at which ε₁ rises through zero with an ε₂ under 2, or under 5 if that zero is sharp. The strongest peak of energy loss can lie far higher. Over 8 eV ε₁ often grazes zero, so the plasmon can be many eV wide, and another zero could have counted. Its energy hasn't been tested against measurement.", "The remaining notes are on the crystal's structure and ground state.", "r²SCAN can give a metal moments that are too large, or that the real one lacks, and can choose the wrong order."], "values": {"unscreened_plasma_energy_of_free_electrons_eV": 4.91, "least_unscreened_plasma_energy_over_polarisations_eV": 4.78, "polarisation_of_plasmon_and_onset": "none, as they are those of the mean ε", "lowest_plasmon_eV": 11.91, "interband_onset_eV": null, "reflectance_percent": {"450 nm": 59, "550 nm": 63, "633 nm": 61, "650 nm": 60}, "permittivity_at_633_nm": {"ε1": -1.4, "ε2": 31}, "interband_ε2": {"0.5 eV": 40, "0.75 eV": 39, "1 eV": 32, "1.25 eV": 32, "1.5 eV": 24, "2 eV": 31, "3 eV": 16, "5 eV": 6.3}, "plasmonic_quality_−ε1/ε2_at_633_nm": 0.04, "colour_CIELAB": {"L*": 83, "a*": -1, "b*": 2, "C*": 3}, "sunlight_absorbed_by_an_opaque_piece_percent": 37, "daylight_through_a_10_nm_film_percent": 16, "width_of_hyperbolic_range_eV": 0.0, "absorption_of_a_small_sphere_in_water_um2_per_um3": {"400 to 700 nm": 12, "700 to 1350 nm": 4.8}, "mean_interband_ε2_from_800_to_2500_nm": 33}, "structure": {"cell": {"a": 3.548, "c": 10.573}, "sites": [["Mn", "2g", 0, 0, 0.3324], ["Ni", "1c", 0.5, 0.5, 0], ["Ni", "2e", 0, 0.5, 0.5], ["Ni", "2h", 0.5, 0.5, 0.3319], ["Ni", "4i", 0, 0.5, 0.165], ["Al", "1a", 0, 0, 0]], "relaxed_in": "r²SCAN", "starting_structure": "a calculated one from the Alexandria database"}, "ground_state": {"method": "r²SCAN", "program": "dft", "energy_above_hull_meV_per_atom": 6, "magnetic_order": "ferromagnetic"}, "notes_on_the_results": {"notes": ["The free electrons' plasma energy is 4.91 eV (5.0 across c and 4.8 along c). The mean ε₁ first rises through zero at 1.52 eV, but with an ε₂ of 24 that is too damped to count as a plasmon. The lowest zero that is sharp, or has little loss, is the plasmon at 11.91 eV.", "Up to 8 eV, the mean ε₂ of the transitions between bands has a local peak of 7.8 at 5.3 eV. It is already over 1 at 0.3 eV, the lowest energy that is looked at, so no onset is given. A clear window, in which it stays under 1 just above the plasmon, is looked for only where the plasmon lies under 5 eV.", "At 633 nm, depending on the polarisation, it reflects 60% across c and 63% along c, a contrast of 3 points.", "Between 0.5 and 5 eV, a small sphere of it in water absorbs with its most prominent peak at 4.76 eV, where its cross-section for each volume is 81 μm² per μm³ and ε is −2.1 + 5.6i. The sphere's plasmon needs ε₁ near −3.5 and a small ε₂.", "From 1.87 eV to 1.94 eV, ε₁ is negative for one polarisation and positive for another. But to count as hyperbolic it has to be larger in size than ε₂ in both, and no such range is 0.05 eV wide. Within that stretch it comes nearest at 1.91 eV, where ε is 1.1 + 30i across c and −1.3 + 33i along c."]}, "run_times": {"this_property": ["r²SCAN single point with independent-particle optics (12 atoms, 726 k-points, 363-point k-mesh for the optics, 205 bands, k·p interpolation between the k-points, spin-polarised): 97 s on 16 vCPUs (AMD EPYC)."]}}